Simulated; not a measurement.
{"step": "TaF* → Ta* + F*", "covered_by": "Cl*, 6 in the cell, or 3.9 a nm²", "face": "TaSi₂(10-12)", "about": "Part of a network of reactions for the thermal atomic layer deposition of TaSi2 on itself. The slab was cut from the crystal at rev-vdW-DF2's lattice (a = 4.800, c = 6.586 Å), and is 7.6 Å thick, with its lowest 52% of atoms held and Si outermost. In rev-vdW-DF2 it had the lowest surface energy of 24 endings of 6 low-index faces that aren't polar, each in its smallest cell, at chemical potentials midway between those of the film's equilibria with its two neighbouring solids. In rev-vdW-DF2's tests of this slab with Cl, CO and an adatom, a finer k-mesh than the energies' moved an energy of adsorption by up to 0.009 eV (0.6%), a wider cell (where the site was the same) by 0.01 eV (0.7%), and more held layers by 0.06 eV (3.8%), where the percentages are of those energies' mean size.", "method": "Plane-wave PAW DFT in our DFT code. rev-vdW-DF2 made the structures and vibrations, from starts that learned potentials proposed, and r²SCAN+rVV10, optB88-vdW and RPBE are single points on those structures. optB88-vdW is close kin to rev-vdW-DF2, so their agreement shows little. RPBE has no dispersion, so it binds large fragments too weakly, to the slab and to each other. A star marks what is adsorbed. Energies are electronic, with no zero-point energy unless they say so. PET-MAD ran with D3 dispersion. The slab is Ta27Si60, with its lowest 45 atoms held, in a cell of 1.53 nm² by 22.5 Å, with a dipole correction. Its k-mesh is 2×2 shifted for structures and 3×3 shifted for energies, which are extrapolated from a Gaussian smearing of 0.2 eV. Each energy had a search for lower electronic states. rev-vdW-DF2's also tested for a magnet, and the other methods have spin only where it found one. In a bond or a structure the slab's atoms are marked (s) and the layer's (l), and z is from the slab's highest atom under the layer alone. Atoms count as bonded within 1.22 times the sum of their covalent radii plus 0.1 Å, and hollows of different stacking aren't told apart. Wavenumbers are with the slab held still, so by the reduced mass the stretch of a bond to one of its atoms is too low, by up to about half where that atom is much the lighter. The layer is held still too, so the stretch of a heavy atom's bond to one of its light atoms can be several times too low. The layer's copies are spectators, and whatever the equation names is added to them. Every structure has that same count, which stay whole on the slab but are arranged anew, and its energy is taken against the layer alone, as its own search arranged it, which needn't be the lowest way. What is added can squeeze the spectators into the rest of a small cell, which can cost more than on a wide face at this coverage. Only a metal atom that is added, bare or in a complex, may bond to spectators, and not if one of its ligands is their like. Any other bond to one counts as another species, and so as another step. Whether such a layer would form, or last at a process's temperature, isn't tested here. Each reactant and product is at its lowest found, in a cell of its own with the whole layer.", "the_layer_alone_in_rev-vdW-DF2": {"copies_by_their_bonds": {"Cl to 1 Si and 1 Ta": 5, "Cl to 1 Si": 1}}, "search": "The learned potential PET-MAD began 18 scans and 40 guesses with the bonds half made, tried tops in 64 further arrangements of the spectators, and refined the lowest. DFT tried 1 of its lowest paths, and a lower one may exist. Moves between sites, of the spectators too, are taken to be faster than the step.", "known_errors": ["Against 15 barriers of small molecules on Ru, Rh, Ir and NiAl, derived from measurements (three are those of functionals that match molecular beams, one of them RPBE), the mean absolute error was 0.41 eV (46% of the mean size) in rev-vdW-DF2, 0.50 (55%) in r²SCAN+rVV10, 0.35 (39%) in optB88-vdW and 0.16 (18%) in RPBE. On average rev-vdW-DF2 put the 7 from the gas 0.56 eV (77%) too low, the 5 splittings on the surface 0.29 eV (31%) too low and the 3 recombinations 0.28 eV (22%) too high. In rev-vdW-DF2, 29 differences between them of over 0.2 eV (0.87 on average) were 58% off, and 86% had the right sign. So rev-vdW-DF2 missed our pass mark (0.2 eV and 25%, with differences under 50% off and 85% right in sign). RPBE met it. Trends between faces are barely tested. No measured case had a halogen, a precursor or a large ligand, or was on Mo or a silicide.", "In all 26 whole reactions that were checked against tabulated enthalpies (of metal halides, carbonyls and RuO₄), all four methods put the way from the gaseous precursor to the film too far uphill, by a mean 1.6 to 1.9 eV a molecule (47% to 57% of the mean size). Their spread doesn't show this error, and how it's shared among the steps is unknown.", "That check is of clean faces. Among spectators only two values were checked, water's binding among O on Ru and CO's barrier to burning among O on Rh (with 0.44 of a layer, against the measured 0.5), and the mean absolute error was 0.18 eV (20% of the mean size) in rev-vdW-DF2, 0.33 (37%) in r²SCAN+rVV10, 0.18 (21%) in optB88-vdW and 0.27 (30%) in RPBE. These are too few for a pass.", "A lower arrangement may exist. A fragment that is no step's reactant has seldom had such a start.", "Of 161 random states and tops on covered faces, a search twice as long from another seed found one lower by over 0.1 eV for 29 (18%), by 1.12 eV at most, and only a higher one for 25. It found one for 1 of the 2 that had none.", "In 14 random cases with no spin in the narrower cells, VASP's r²SCAN+rVV10 gave the saddles' heights over their two ends within 0.008 eV of this program's on average (1.0% of their mean size), and 0.04 eV at worst."], "outcome": "The top is a saddle that was converged on DFT's forces, with a negative curvature along its mode. DFT relaxations from its two sides gave the structures before and after it. Those could stop at 0.05 eV/Å, so either may be a shelf and no true minimum.", "top_above_the_reactants_eV": {"covered": {"rev-vdW-DF2": 1.32, "r²SCAN+rVV10": 1.34, "optB88-vdW": 1.34, "RPBE": 1.27, "range": "0.07 eV, 5% of their mean size (0.02 eV without RPBE)"}, "clean": {"rev-vdW-DF2": 1.24, "r²SCAN+rVV10": 1.33, "optB88-vdW": 1.23, "RPBE": 1.32}}, "top_above_the_products_eV": {"covered": {"rev-vdW-DF2": 0.12, "r²SCAN+rVV10": 0.05, "optB88-vdW": 0.17, "RPBE": 0.06, "range": "0.12 eV, of values near zero (0.12 eV without RPBE)"}, "clean": {"rev-vdW-DF2": -0.09, "r²SCAN+rVV10": -0.11, "optB88-vdW": -0.09, "RPBE": -0.05}}, "reaction_energy_eV": {"covered": {"rev-vdW-DF2": 1.2, "r²SCAN+rVV10": 1.3, "optB88-vdW": 1.17, "RPBE": 1.22, "range": "0.13 eV, 11% of their mean size (0.13 eV without RPBE)", "signs": "agree"}, "clean": {"rev-vdW-DF2": 1.33, "r²SCAN+rVV10": 1.44, "optB88-vdW": 1.31, "RPBE": 1.37}}, "rise_of_the_top_from_the_clean_face_eV": {"rev-vdW-DF2": 0.18, "r²SCAN+rVV10": 0.18, "optB88-vdW": 0.15, "RPBE": 0.22, "range": "0.07 eV, 38% of their mean size (0.03 eV without RPBE)", "signs": "agree"}, "rates": {"about": "By transition-state theory, at kT/h over the highest in free energy of the top and the two sides, with no tunnelling, diffusion or count of equivalent paths. Where two fragments meet, a constant is per site, and is to be multiplied by both coverages. The adsorbate's atoms vibrate harmonically on a rigid slab, with imaginary modes and those under 50 cm⁻¹ raised to that, which understates the entropy of what is loosely bound. They leave out the layer's own vibrations and the entropy of its arrangements.", "°C": [200, 300, 400], "forward": {"rev-vdW-DF2_zero_point_change_to_the_top_eV": -0.01, "rev-vdW-DF2_prefactor_over_the_top_at_300_°C_per_s": "2.0e+12", "log10_rate_constant_per_s": {"rev-vdW-DF2": [-1.7, 0.8, 2.5], "r²SCAN+rVV10": [-1.9, 0.6, 2.3], "optB88-vdW": [-1.9, 0.6, 2.4], "RPBE": [-1.2, 1.2, 2.8], "range": [0.7, 0.6, 0.5], "range_without_RPBE": [0.2, 0.2, 0.2]}}, "backward": {"rev-vdW-DF2_zero_point_change_to_the_top_eV": -0.01, "rev-vdW-DF2_prefactor_over_the_top_at_300_°C_per_s": "1.9e+12", "log10_rate_constant_per_s": {"rev-vdW-DF2": [11.1, 11.3, 11.5], "r²SCAN+rVV10": [11.9, 12.0, 12.0], "optB88-vdW": [10.6, 10.9, 11.1], "RPBE": [11.7, 11.8, 11.9], "range": [1.3, 1.1, 0.9], "range_without_RPBE": [1.3, 1.1, 0.9]}}}, "in_rev-vdW-DF2": {"apart": {"TaF*": "Ta to 5 Si and 2 Ta; Ta to a spectator's Cl", "Ta*": "Ta to 4 Si and 2 Ta", "F*": "F to 1 Si"}, "along_the_path": {"before": {"eV_against_the_top_on_the_structures_mesh": -1.19, "parting_Ta1–F2_Å": 1.89, "bonded": "Ta to 5 Si and 2 Ta"}, "top": {"eV_against_the_top_on_the_structures_mesh": 0.0, "parting_Ta1–F2_Å": 2.78, "bonded": "Ta to 5 Si and 2 Ta; F to 1 Si"}, "after": {"eV_against_the_top_on_the_structures_mesh": -0.04, "parting_Ta1–F2_Å": 3.31, "bonded": "Ta to 5 Si and 2 Ta; F to 1 Si"}}, "at_the_top": {"bonds_to_the_slab_Å": {"Ta1–Si(s)": [2.47, 2.48, 2.57, 2.57, 2.75], "Ta1–Ta(s)": [3.06, 3.12], "F2–Si(s)": [1.7]}, "bader_charge_e": -0.18, "bader_charges_e": {"Ta1": 0.69, "F2": -0.87}, "work_function_eV": {"the_layer_alone": 4.86, "with_it": 4.76}, "wavenumbers_cm-1": "60i 95 140 145 157 503", "to_the_nearest_spectators_Å": ["Ta1–Cl(l) 4.15", "F2–Cl(l) 5.12", "Ta1–Cl(l) 5.36"], "structure_Å": "Ta1 0.00 0.00 0.65; F2 -0.37 -2.57 1.64; Si(s) -0.26 0.09 -1.80; Ta(s) 0.53 2.59 -0.88; Ta(s) -2.59 -0.85 -0.86; Si(s) 1.59 -1.38 -0.83; Si(s) 2.35 0.83 0.02; Si(s) -0.76 -2.56 -0.01; Si(s) -1.79 1.56 -0.08; Cl(l) -3.87 -1.27 1.46; Cl(l) -3.64 -6.49 2.06; Cl(l) 3.84 -3.71 1.04"}}, "notes": ["Where a top lies below the reactants or the products, the barrier is only the rise to the higher of those."], "doubts": ["Some of these results are doubtful; see the notes after them."], "notes_on_the_results": {"doubts": ["In rev-vdW-DF2 1 of 3 starts of Ta* didn't stay as they were. The lowest of those bonded to a spectator, or changed or pushed off one, 1.17 eV below the given state, which may be short-lived."]}, "run_times": ["a search for a fragment's layers with the learned potential PET-MAD (108 atoms): 3,490 s on 16 vCPUs (AMD EPYC).", "anneals by molecular dynamics, and relaxations with a learned potential, and not DFT (93 atoms): 121 s on one shared H100.", "relaxations with a learned potential, and not DFT (93 atoms): 1 s on one shared H100.", "rev-vdW-DF2 relaxation of a slab in our DFT code, 5 runs (93 atoms): 119 to 157 s each on 16 vCPUs (AMD EPYC, Intel Xeon).", "rev-vdW-DF2 single point on a slab in our DFT code, with a search for lower electronic states, 4 runs (93 to 95 atoms): 31 to 475 s each on 16 vCPUs (AMD EPYC, Intel Xeon).", "a search for a fragment's poses with the learned potential PET-MAD (89 atoms): 149 s on 16 vCPUs (AMD EPYC).", "a search for a step's saddles with the learned potential PET-MAD, 2 runs (89 to 95 atoms): 563 to 1,069 s each on 16 vCPUs (AMD EPYC, Intel Xeon).", "a search for a fragment's poses among spectators with the learned potential PET-MAD (95 atoms): 312 s on 16 vCPUs (Intel Xeon).", "rev-vdW-DF2 search for a saddle and its ends in our DFT code, with the learned potential PET-MAD choosing the steps (95 atoms): 865 s on 16 vCPUs (Intel Xeon).", "r²SCAN+rVV10 single point on a slab in our DFT code, with a search for lower electronic states, 2 runs (93 to 95 atoms): 167 to 291 s each on 16 vCPUs (AMD EPYC, Intel Xeon).", "optB88-vdW single point on a slab in our DFT code, with a search for lower electronic states, 2 runs (93 to 95 atoms): 135 to 220 s each on 16 vCPUs (AMD EPYC, Intel Xeon).", "RPBE single point on a slab in our DFT code, with a search for lower electronic states, 2 runs (93 to 95 atoms): 93 to 103 s each on 16 vCPUs (AMD EPYC, Intel Xeon).", "rev-vdW-DF2 force constants of an adsorbate by finite differences in our DFT code (95 atoms): 444 s on 16 vCPUs (Intel Xeon)."]}